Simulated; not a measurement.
{"formula": "NaTi2(PO4)3", "space_group": "R-3c", "property": "lattice thermal conductivity", "of": {"temperature_K": 300}, "method": {"name": "the phonons' Boltzmann equation with three-phonon, four-phonon and isotope scattering, and wave-like tunnelling between branches, on forces from r²SCAN", "program": "The DFT code, phono3py 4.13 and FourPhonon 1.3, with our own scripts for the force constants", "known_error": "Our test against measurement left out runs that failed such a check."}, "notes": ["The crystal is taken as perfectly ordered, and any mixing of its elements on one kind of site, as in a solid solution, would usually lower the conductivity, and greatly if their masses differ widely.", "An element's sites are numbered in the order in which the structure lists them.", "Wavevectors q are in the reciprocal axes of the conventional cell.", "The remaining notes are on the crystal's structure and ground state.", "The gap in r²SCAN is typically 20 to 30% too narrow, by our tests."], "caution": "Some of these results are doubtful; see the notes after them.", "structure": {"cell": {"a": 8.541, "c": 21.722}, "sites": [["Na", "6b", 0, 0, 0], ["Ti", "12c", 0, 0, 0.1441], ["P", "18e", 0.2877, 0, 0.25], ["O", "36f", 0.0187, 0.1952, 0.1923], ["O", "36f", 0.0269, 0.1914, 0.913]], "relaxed_in": "r²SCAN", "starting_structure": "a calculated one from the Materials Project"}, "values": {"conductivity_W_per_m_K": null}, "ground_state": {"method": "r²SCAN", "program": "dft", "energy_above_hull_meV_per_atom": 0, "magnetic_order": "none"}, "notes_on_the_results": {"notes": ["The conductivity isn't settled, since the mesh of phonons is too coarse for it.", "The solution itself came to 2.30 W/(m K), as a mean over directions. That and the figures below may be far off, and count as no values. The force constants were fitted to the forces in 40 randomly displaced supercells, with Born charges found by perturbation theory with r²SCAN.", "By direction, the solution came to 2.42 W/(m K) in the plane of a and b, and 2.06 along c. These values by direction aren't settled, since the mesh of phonons is too coarse for them.", "The heat capacity is 2.14 MJ/(m³ K). In displacements as large as classical thermal motion's, the cubic forces are 13% of the harmonic ones. The strongest bonds set that figure, which says little of a loosely held atom. Over all the modes, most of which carry little heat, the phonons' widths are on average 3.9% of their frequencies. Four-phonon collisions make 21% of the scattering of those that carry the heat.", "Half of the heat is carried by phonons below 75 cm⁻¹, and nine tenths below 320, in a spectrum that reaches 1241 and whose widest gap runs from 679 to 984. Half is carried by free paths of over 7.2 nm, in modes that hold 0.56% of the heat capacity. Half is carried by phonons that are faster than 3.8 km/s, and half by those that live longer than 1.8 ps. These medians follow whichever modes still carry the heat, so more scattering can raise them.", "By frequency, in steps of 50 cm⁻¹ from zero, the shares of the heat are 42, 20, 11, 7, 5, 4, 3, 3 and 2%, with 4% above 450. By branch, counted from the lowest at each wavevector, the first 6 carry 18, 30, 4, 1, 6 and 4%, and the other 102 together 38%.", "These are the 8 modes with the largest shares of the heat on this mesh of 225 wavevectors, each with its number of equivalent wavevectors, its frequency, speed and lifetime, and their joint share: branch 2 at q = (1/5, 0, 0), ×6, 43 cm⁻¹, 4.7 km/s, 17 ps, 12.3%; branch 2 at q = (0, 1/5, 1/3), ×6, 45 cm⁻¹, 4.0 km/s, 14 ps, 6.0%; branch 2 at q = (1/5, 0, 1/3), ×6, 50 cm⁻¹, 4.3 km/s, 9.4 ps, 4.8%; branch 1 at q = (0, 1/5, 1/3), ×6, 44 cm⁻¹, 4.1 km/s, 9.4 ps, 4.2%; branch 1 at q = (1/5, 0, 0), ×6, 40 cm⁻¹, 4.1 km/s, 6.4 ps, 3.5%; branch 1 at q = (1/5, 0, 1/3), ×6, 47 cm⁻¹, 4.2 km/s, 7.4 ps, 3.5%; branch 5 at q = (1/5, 0, 0), ×6, 77 cm⁻¹, 7.3 km/s, 1.5 ps, 2.8%; branch 1 at q = (0, 0, 1/3), ×2, 23 cm⁻¹, 4.4 km/s, 21 ps, 2.3%. The modes nearest Γ also stand for the longer waves that the mesh misses, so their shares, and those of the lowest frequencies, depend on the mesh. The four-phonon rates are sampled at random, so the lifetime and share of a mode that is scattered mostly that way can be far off.", "It would be 25% higher without four-phonon scattering, the same with one isotope of each element, and the same by relaxation times. Tunnelling between modes gives 34% of it, or 0.79 W/(m K), which is left out of the shares of the heat above. Our own correction for the longest sound waves, which phono3py's mesh samples poorly, gives 11% of the conductivity. In grains of 100 nm, whose walls scatter every phonon, it is 2.00 W/(m K), or 87% as much. That includes 0.79 W/(m K) of tunnelling, which was calculated again with the walls' scattering added to the modes' widths. Of the heat in those grains, tunnelling aside, half is carried below 86 cm⁻¹ and nine tenths below 347, and the lowest three branches carry 41%. Tunnelling isn't calculated again for the mean values without four-phonon scattering and with one isotope of each element, but is held at 0.79 W/(m K).", "By the fitted force constants, the lowest optical mode at Γ is 60 cm⁻¹, moving the atoms mostly perpendicular to c, with 100% of its kinetic energy on O (69% on O2 and 31% on O1); and the lowest mode of the waves that double the cell, at q = (1/2, 0, 1/2), is 56 cm⁻¹, with 69% of its kinetic energy on O (40% on O1 and 29% on O2) and 17% on P. A mode can be low because its atoms are heavy, so these shares needn't show which atom is held most loosely.", "A separate calculation of its harmonic spectrum, by frozen waves, found no imaginary mode at its own wavevectors.", "The remaining notes are on the crystal's structure and ground state.", "Learned potentials relaxed some other structures of this formula and put them higher, and DFT didn't calculate them, so one may still be lower."]}, "run_times": {"this_property": ["Drawing of randomly displaced supercells: 2 s on 4 vCPUs (AMD EPYC).", "r²SCAN single point, 44 runs: from 9 s (108 atoms, 2 k-points) to 54 s (180 atoms, 4 k-points) on 16 vCPUs, summing to 15 min.", "r²SCAN DFPT permittivity and Born charges with their ground state (36 atoms, 3×3×3 k-mesh, further k-points of its own for the field's response): 19 s on 16 vCPUs (AMD EPYC).", "phono3py and FourPhonon, phonon Boltzmann transport with three-phonon scattering and randomly sampled four-phonon processes, after a fit of force constants to given forces (36 atoms, 225 three-phonon q-points): 6.7 min on 16 vCPUs (AMD EPYC).", "Together these used 5.8 vCPU-hours."]}}